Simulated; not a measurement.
{"formula": "Co3InSnS2", "space_group": "R-3m", "property": "shifts of the vibrations at Γ with pressure", "method": {"name": "harmonic modes at Γ, from force constants by perturbation theory in r²SCAN, in cells with 1% less and more volume, with the shape and atoms relaxed", "program": "The DFT code, with our own scripts for the modes and their slopes", "known_error": "In our tests on 14 insulators without moments, half of 62 measured slopes, all under 10 cm⁻¹ per GPa, were met within 0.4, and nine in ten within 1.1."}, "notes": ["A Grüneisen parameter is −d ln ν/d ln V, and a slope is that times the frequency over the bulk modulus, both at zero pressure and 0 K.", "In our tests, two codes' Grüneisen parameters differed by up to 0.15 for lines above 170 cm⁻¹, and mostly by up to 0.4 for those from 90 to 150, and none under 90 was compared. For a line near 90 cm⁻¹ that pressure softens fast, they were −5.9 and −4.4.", "Polar modes are taken at their transverse frequencies.", "The values leave out spin–orbit coupling.", "The remaining notes are on the crystal's structure and ground state.", "r²SCAN puts the magnetic metals Cr, Fe and Co too low in energy beside many of their compounds, so this crystal's energy above the hull may be too high."], "caution": "The crystal's structure or ground state is in some doubt; see the notes after the results.", "structure": {"cell": {"a": 5.252, "c": 13.528}, "sites": [["Co", "9d", 0.5, 0, 0.5], ["In", "3a", 0, 0, 0], ["Sn", "3b", 0, 0, 0.5], ["S", "6c", 0, 0, 0.279]], "relaxed_in": "r²SCAN", "starting_structure": "a calculated one from the Materials Project"}, "values": {"highest_mode_slope_cm-1_per_GPa": 3.5, "highest_mode_gruneisen_parameter": 0.92, "least_gruneisen_parameter_of_modes_from_50_cm-1": 0.74, "modes": [{"frequency_cm-1": 68, "symmetry": "A2u", "allowed_in": "infrared", "gruneisen_parameter": 2.7, "slope_cm-1_per_GPa": 1.7, "kinetic_energy_and_motion": "Sn 75%"}, {"frequency_cm-1": 100, "symmetry": "Eu", "allowed_in": "infrared", "gruneisen_parameter": 1.9, "slope_cm-1_per_GPa": 1.7, "kinetic_energy_and_motion": "In 74%"}, {"frequency_cm-1": 147, "symmetry": "A1u", "allowed_in": "neither Raman nor infrared", "gruneisen_parameter": 2.4, "slope_cm-1_per_GPa": 3.2, "kinetic_energy_and_motion": "Co 100%"}, {"frequency_cm-1": 169, "symmetry": "Eu", "allowed_in": "infrared", "gruneisen_parameter": 1.2, "slope_cm-1_per_GPa": 1.8, "kinetic_energy_and_motion": "Co 40%, Sn 31%, S 28%"}, {"frequency_cm-1": 169, "symmetry": "Eu", "allowed_in": "infrared", "gruneisen_parameter": 2.3, "slope_cm-1_per_GPa": 3.5, "kinetic_energy_and_motion": "Co 76%, Sn 23%"}, {"frequency_cm-1": 173, "symmetry": "A2u", "allowed_in": "infrared", "gruneisen_parameter": 2.16, "slope_cm-1_per_GPa": 3.3, "kinetic_energy_and_motion": "In 65%, Co 20%, S 15%"}, {"frequency_cm-1": 272, "symmetry": "Eu", "allowed_in": "infrared", "gruneisen_parameter": 1.59, "slope_cm-1_per_GPa": 3.8, "kinetic_energy_and_motion": "Co 85%"}, {"frequency_cm-1": 279, "symmetry": "A2u", "allowed_in": "infrared", "gruneisen_parameter": 1.5, "slope_cm-1_per_GPa": 3.7, "kinetic_energy_and_motion": "Co 75%, S 21%"}, {"frequency_cm-1": 320, "symmetry": "Eg", "allowed_in": "Raman", "gruneisen_parameter": 0.74, "slope_cm-1_per_GPa": 2.1, "kinetic_energy_and_motion": "S 100%"}, {"frequency_cm-1": 391, "symmetry": "Eu", "allowed_in": "infrared", "gruneisen_parameter": 0.75, "slope_cm-1_per_GPa": 2.6, "kinetic_energy_and_motion": "Co 51%, S 49%; stretches Co–S"}, {"frequency_cm-1": 402, "symmetry": "A2u", "allowed_in": "infrared", "gruneisen_parameter": 1.11, "slope_cm-1_per_GPa": 4.0, "kinetic_energy_and_motion": "Co 54%, S 46%; stretches Co–S"}, {"frequency_cm-1": 425, "symmetry": "A1g", "allowed_in": "Raman", "gruneisen_parameter": 0.92, "slope_cm-1_per_GPa": 3.5, "kinetic_energy_and_motion": "S 100%; stretches Co–S"}], "bulk_modulus_GPa": 112, "percent_change_of_axes_for_1_percent_of_volume": {"a": 0.29, "c": 0.42}}, "ground_state": {"method": "r²SCAN", "program": "dft", "energy_above_hull_meV_per_atom": 34, "magnetic_order": "none"}, "notes_on_the_results": {"notes": ["A separate calculation of its harmonic spectrum, by frozen waves, found no imaginary mode at its own wavevectors.", "The remaining notes are on the crystal's structure and ground state.", "In r²SCAN, a gap as narrow as this crystal's is often half the real one, or less."]}, "run_times": {"this_property": ["r²SCAN relaxation in a fixed cell, 5 runs (7 atoms, 7×7×7 k-mesh): from 10 s (2 steps) to 15 s (3 steps) on 4 vCPUs (AMD EPYC), summing to 61 s.", "r²SCAN DFPT Γ-point phonons with their ground state, 3 runs (7 atoms, 7×7×7 k-mesh): 23 to 31 s each on 16 vCPUs (AMD EPYC), summing to 80 s.", "Together these used 25 vCPU-minutes."]}}